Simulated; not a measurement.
{"formula": "MgCdSeS", "space_group": "R3m", "property": "Bader charges", "method": {"name": "r²SCAN+rVV10, with Bader's analysis of the density", "program": "our DFT code", "known_error": "In our tests on over 100 crystals, our DFT code's and VASP's mean charges of an element differed by 0.01 e in the median, and by about 0.3 e at most, in perchlorates, where our DFT code's match a calculation with all the electrons."}, "notes": ["A Bader charge is not an oxidation state: in a salt it's usually smaller, and in an alloy it also counts how the atoms share the space.", "Our own script averages the atoms' charges, and gives any maximum of the density on a bond between two like atoms of a non-metal or metalloid to those atoms.", "The remaining notes are on the crystal's structure and ground state.", "The gap in r²SCAN+rVV10 is typically 20 to 30% too narrow, by our tests."], "values": {"mean_charges_e": {"Mg": 1.67, "Cd": 0.82, "Se": -1.01, "S": -1.48}, "mean_basin_volumes_Å3": {"Mg": 6.7, "Cd": 21.1, "Se": 35.3, "S": 38.5}}, "structure": {"cell": {"a": 4.15, "c": 20.441}, "sites": [["Mg", "3a", 0, 0, 0], ["Cd", "3a", 0, 0, 0.4907], ["Se", "3a", 0, 0, 0.8745], ["S", "3a", 0, 0, 0.3667]], "relaxed_in": "r²SCAN+rVV10", "starting_structure": "a calculated one from the Alexandria database"}, "ground_state": {"method": "r²SCAN+rVV10", "program": "our DFT code", "energy_above_hull_meV_per_atom": 68, "magnetic_order": "none"}, "run_times": {"this_property": ["Our DFT code, r²SCAN+rVV10 single point with Bader charges (4 atoms, 392 k-points): 10 s on 4 vCPUs (AMD EPYC)."]}}